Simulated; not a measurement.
{"film": "amorphous In–Zn oxide (In:Zn = 1:5)", "defect": "an oxygen vacancy", "method": "Plane-wave PAW DFT in VASP 6.6.1, with the potentials In_d, Ga_d_GW, Zn, O and H, at 450 eV, in a periodic amorphous cell of about 72 metal atoms, made self-consistent at the one k-point (¼, ¼, ¼). Each run begins with a rough one in PBEsol, which in a charged cell gives a BRMIX warning, as it starts from neutral atoms. Every run is a single point at a structure that r²SCAN relaxed in our DFT code, in a cell that a learned potential had quenched. A defect's structure is a minimum from a search about one site. It needn't be the lowest there, nor its charge the stable one. The cell has one defect for about 100 O, and a uniform background cancels any charge. Its O are matched to the perfect film's by the least movement, which also names any vacant site, and a distance from the defect is from the nearest of that site and its H. r²SCAN and LAK are meta-GGAs, and HSE06 is a screened hybrid. A shift is a core electron's binding energy, as XPS sees it, less its element's mean in the perfect cell. An initial-state shift has no hole, and is that of the depth of r²SCAN's 1s level, for the metals too. A shift with the hole comes from the cost in total energy of taking an electron from one atom's O 1s, In 3d, Ga 2p or Zn 2p shell and out of the cell, while the valence electrons relax, without spin, and the atoms and the other core electrons are held. That cost less the 1s level's depth is set against its mean over eight O, or two atoms of that metal, drawn at random from the perfect cell, and the difference is added to the initial-state shift. A defect's cell is aligned with the perfect one on the levels of the half of the atoms that lie furthest from the defect. The atoms described are any hydroxyl's O, the nearest metal to any H on metal and, where electrons are trapped, the nearby metal or pair of metals whose spheres gain most s electrons in r²SCAN. Beside an H, those must also match the metals that hold the electrons in our DFT code. If that leaves no O or no metal, the most changed one is added, which is that within 4 Å whose 1s level the defect moves most, up or down. In, Ga and Zn count as bonded to O within 2.65, 2.35 and 2.5 Å, and to H within 2.45, 2.2 and 2.25, and H to O within 1.3.", "film's_making": "The film is modelled by 6 cubic, periodic and stoichiometric cells of 150 atoms, with no surface and no hydrogen of their own. A learned potential cooled each from a melt, at 30 K/ps from 1,900 to 700 K, at no pressure. Most compositions were cooled more slowly, but those like this one then tend to crystallise. 2 more of this film's cells were dropped for beginning to crystallise. r²SCAN relaxed the cells to zero pressure, though a cube keeps a shear stress of about 1 GPa, and aged them: it put a vacancy (neutral, and +2) or a proton at each O, or a hydride beside each metal atom, relaxed, undid that and relaxed again, and kept any form that was over 0.04 eV lower with no O–O or metal–metal bond. A wider search can still find lower ones. A sputtered or ALD film isn't made so, and its structure may differ.", "known_errors": "An initial-state shift can have the wrong sign beside a defect: in our first 450 or so defects, r²SCAN's hole added 0.4 to 1.0 eV at a hydroxyl, and took 0.3 to 1.0 eV from a metal with trapped electrons, 0.2 ± 0.1 from a hydride's metal and 0.1 ± 0.2 from an O beside a vacancy. Beside a charged defect that was alone, with no free carriers, the shifts would be roughly 0.2 eV higher for each positive charge and lower for each negative one, which can be 100% of them, and that isn't added. The few drawn atoms leave the zero of the shifts with a hole unsure by about 0.04 eV, or 8% of a shift of 0.5 eV. In five defects' cells, a cutoff of 600 eV or four k-points moved r²SCAN's shifts by at most 0.01 eV, or 2% of their mean size. Between gases, such shifts were within about 5% of those of PySCF with all electrons, though each metal had only two or three gases. No larger cell was tried, and no second code has repeated a film.", "lab_check": "Against hydroxyls' measured O 1s shifts in eight crystalline hydroxides and oxyhydroxides, r²SCAN's were 14% (0.16 eV) off on average, mostly too small, which passes our bar of 25%. LAK's and HSE06's were 12% off. In amorphous InGaZnO₄, ZnGa₂O₄ and ZnAl₂O₄, seven separations of O 1s from a metal's line, less the same in that metal's own oxide, were 92% (0.23 eV) off in r²SCAN, which misses that bar, though the sources themselves scatter by 0.1 to 0.3 eV. The shifts of metal–metal bonds in GaSe and InSe had the right sign and were 33% too small, but are too few for a test. No shift at a vacancy or a hydride was checked.", "series": "XPS shifts: oxygen vacancies in amorphous In–Zn oxide (In:Zn = 1:5)", "cell": {"name": "cell 5, site 98", "atoms_with_no_defect": "In12 Zn60 O78", "side_Å": 12.18, "film's_density_g/cm³": 5.92}, "charge": "+2", "metals_about_the_vacant_site_in_the_perfect_film": "Zn4", "atoms_within_4_Å_of_the_defect_or_described_below,_by_their_numbers_in_this_cell,_xyz_in_Å": "the vacant site: 0.00 0.00 0.00; Zn 61: -0.18 0.77 -1.89; Zn 47: -0.71 1.62 1.10; Zn 52: 2.24 -0.21 -0.10; O 144: 1.30 -1.90 0.22; O 100: -0.63 2.27 -0.68; Zn 69: -0.67 -2.35 0.31; O 79: 1.56 -0.18 -1.95; O 83: -1.94 0.16 -2.37; O 135: -0.55 -2.47 -1.87; O 89: 0.68 2.15 2.31; Zn 28: -3.09 -0.56 -0.95; O 129: -2.39 1.29 1.92; O 73: -0.88 -2.46 2.27; In 4: 1.55 -2.43 -1.92; O 139: -2.72 -2.17 0.22; O 124: 3.43 0.83 0.87; O 130: 1.82 -1.25 3.03; Zn 49: -2.51 2.43 -1.38; Zn 56: 2.09 -2.74 1.85; O 91: 0.43 2.08 -3.28; Zn 67: -1.29 -1.53 -3.38; Zn 20: 2.64 1.91 2.29", "about_this_form": ["The film doesn't go back once this defect is undone, so its changes include a lasting rearrangement."], "atoms": [{"line": "O 1s of atom 100", "is": "the most changed O within 4 Å", "neighbours_(and_how_many_O_each_metal_has)": "Zn at 1.90 Å (3 O), Zn at 1.98 Å (4 O), Zn at 2.02 Å (4 O), In at 2.44 Å (6 O)", "from_the_defect_Å": 2.45, "in_the_perfect_film": "Zn at 2.04 Å (4 O), Zn at 2.06 Å (4 O), Zn at 2.07 Å (4 O), In at 2.36 Å (6 O), In at 2.52 Å (6 O)", "moved_from_there_Å": 0.48, "initial-state_shift_in_r²SCAN_eV": 0.65, "of_which_the_change_from_the_perfect_film_eV": 0.62, "shift_with_the_hole_eV": {"r²SCAN": 0.52, "LAK": 0.55, "HSE06": 0.58}}, {"line": "Zn 2p of atom 47", "is": "the most changed metal within 4 Å", "neighbours": "O at 1.90, 1.90 and 1.91 Å; nearest metal Zn at 2.74 Å", "from_the_defect_Å": 2.08, "in_the_perfect_film": "O at 1.94, 1.95, 1.97 and 2.07 Å; nearest metal Zn at 2.76 Å", "moved_from_there_Å": 0.16, "initial-state_shift_in_r²SCAN_eV": 1.12, "of_which_the_change_from_the_perfect_film_eV": 1.16, "shift_with_the_hole_eV": {"r²SCAN": 0.94, "LAK": 0.94, "HSE06": 1.05}}], "other_atoms_within_4_Å": {"columns": "the atom (and its neighbours), its distance from the defect in Å, its initial-state shift in r²SCAN, and the change in that from the perfect film, in eV", "rows": ["Zn 61 (4 O) 2.05 0.42 0.16", "Zn 52 (3 O, was 4 O) 2.25 1.07 0.98", "O 144 (InZn3, was InZn4) 2.31 0.19 0.42", "Zn 69 (4 O, was 5 O) 2.46 0.42 0.52", "O 79 (In2Zn2) 2.50 0.47 0.29", "O 83 (Zn4) 3.06 0.31 0.15", "O 135 (InZn3) 3.15 -0.04 0.04", "O 89 (Zn4) 3.22 0.62 0.31", "Zn 28 (4 O) 3.28 0.14 0.10", "O 129 (Zn4) 3.33 0.41 0.25", "O 73 (Zn4) 3.46 -0.36 0.09", "In 4 (6 O) 3.47 -0.37 0.16", "O 139 (Zn5, was Zn4) 3.49 0.36 0.09", "O 124 (Zn4) 3.63 0.36 0.36", "O 130 (InZn2) 3.75 -0.06 0.24", "Zn 49 (4 O) 3.76 0.14 0.16", "Zn 56 (4 O, was 5 O) 3.91 -0.15 0.35", "O 91 (In2Zn2) 3.91 0.11 -0.55", "Zn 67 (4 O) 3.93 0.25 0.09", "Zn 20 (4 O) 3.98 -0.12 0.10"]}, "initial-state_shifts_in_r²SCAN_of_the_cell's_77_O": {"mean_change_from_the_perfect_film_of_the_12_within_4_Å_eV": 0.19, "greatest_eV": {"here": 0.88, "at_the_same_sites_in_the_perfect_film": 0.9}, "number_over_+0.8_eV": {"here": 1, "at_the_same_sites_in_the_perfect_film": 1}}, "rough_addition_to_the_shifts_beside_the_defect_if_it_were_alone,_with_no_background_or_free_carriers,_as_a_point_charge_in_the_film's_calculated_static_permittivity_eV": 0.45, "mean_seconds_for_one_hole_on_16_vCPUs,_with_the_last_two_starting_from_r²SCAN's_orbitals": {"the start in PBEsol": 157, "r²SCAN": 244, "LAK": 432, "HSE06": 1746}, "run_times": ["r²SCAN ground state, with core levels and field gradients, in VASP, 2 runs (149 to 150 atoms): 361 to 380 s each on 16 vCPUs (Intel Xeon).", "single points with a core hole in r²SCAN, then LAK, then HSE06, in VASP, 2 runs (149 atoms): 2,424 to 2,733 s each on 16 vCPUs (AMD EPYC, Intel Xeon).", "LAK ground state, with core levels and field gradients, in VASP (149 atoms): 336 s on 16 vCPUs (Intel Xeon).", "HSE06 ground state, with core levels and field gradients, in VASP (149 atoms): 2,361 s on 16 vCPUs (AMD EPYC)."]}